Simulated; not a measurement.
{"formula": "Zn2TeSe", "space_group": "Cm", "property": "vacancy", "of": {"defect": "Zn vacancy", "site": ["Zn", "2a", 0.2363, 0, 0.7482], "charge": 0}, "method": {"name": "r²SCAN+rVV10 supercell, relaxed in a fixed cell", "program": "dft", "known_error": "In 25 pure metals the vacancy's energy was 0.3 eV from the measured one on average and up to 1.1 eV off, and five vacancies other than O's in compounds with a gap were 0.2 to 1.1 eV too low; no alloy or metallic compound was checked, and of magnetic compounds only two oxides, whose O vacancies were 0.3 and 0.9 eV too high."}, "notes": ["It is in a supercell of 64 atoms that repeats every 11.0 Å.", "In the compound the chemical potential of Zn is at most its element's, and wherever it is lower, the vacancy costs less by as much.", "This functional tends to spread holes that may really be localised, with a distortion and a deep level, and no starting structure was made to localise a single one.", "Only the neutral defect was calculated, though in a crystal with a gap a charged one may cost less.", "An element's sites are numbered in the order in which the structure lists them.", "The values leave out spin–orbit coupling.", "The remaining notes are on the crystal's structure and ground state.", "The gap in r²SCAN+rVV10 is typically 20 to 30% too narrow, by our tests.", "With spin–orbit coupling a gap in r²SCAN+rVV10 is usually too narrow, so it needn't be nearer the real one than the gap without."], "caution": "Some of these results are doubtful; see the notes after them.", "structure": {"cell": {"a": 13.736, "b": 4.154, "c": 7.17, "beta": 100.22}, "sites": [["Zn", "2a", 0, 0, 0], ["Zn", "2a", 0.2363, 0, 0.7482], ["Zn", "2a", 0.4827, 0, 0.4668], ["Zn", "2a", 0.7463, 0, 0.2215], ["Te", "2a", 0.4301, 0, 0.8009], ["Te", "2a", 0.6761, 0, 0.54], ["Se", "2a", 0.1819, 0, 0.0543], ["Se", "2a", 0.9276, 0, 0.2906]], "relaxed_in": "r²SCAN+rVV10", "starting_structure": "a calculated one from the Alexandria database"}, "values": {"formation_energy_with_its_atom_put_in_its_element_eV": 2.65, "the_same_with_no_atom_moved_eV": 3.0, "element_as": "hcp Zn (space group P6_3/mmc)", "change_of_net_moment_muB": 0.0}, "ground_state": {"method": "r²SCAN+rVV10", "program": "dft", "energy_above_hull_meV_per_atom": 18, "magnetic_order": "none"}, "notes_on_the_results": {"notes": ["Of the sites that DFT relaxed, the cheapest is Zn2.", "Relaxing moves the nearest atoms: 1 Se by 0.12 Å inwards; 3 Te by 0.21 Å inwards.", "The crystal's gap in r²SCAN+rVV10 is 1.59 eV, and the vacancy leaves 2.0 holes in the valence band or near it. Electrons or holes crowd the band of so small a cell, and an estimate of that, 0.10 eV, has been taken off the energy. Even so, the vacancy's energy can lie 0.5 eV from a lone one's.", "A learned potential (PET-OMat) gave DFT its first guesses, and found no other low minimum by pushing the atoms around this vacancy. 12 further starting structures for DFT, on three of the sites, had a new bond between two of the vacancy's anions. Those gave no clearly lower form. Also relaxed: Zn1 from its first guess, 0.02 eV higher (its largest move is Te's 0.22 Å); Zn3 from its first guess, 0.08 eV higher (its largest move is Te's 0.25 Å); Zn3 from a starting structure with bonded anions, 0.12 eV higher (its largest move is Te's 0.76 Å and its shortest new contact is Te–Te at 2.82 Å); Zn4, 0.16 eV higher; Zn1 from a starting structure with bonded anions, 0.24 eV higher; Zn2 from a starting structure with bonded anions, 0.27 eV higher; Zn2 from a starting structure with bonded anions, 0.41 eV higher; Zn1 from a starting structure with bonded anions, 0.59 eV higher; Zn2 from a starting structure with bonded anions, 0.71 eV higher; Zn1 from a starting structure with bonded anions, 0.71 eV higher; Zn2 from a starting structure with bonded anions, 0.82 eV higher; Zn3 from a starting structure with bonded anions, 0.83 eV higher; and 2 more. A hybrid might put the form with bonded anions lowest, since a functional without exact exchange favours holes that are spread out. HSE with 34.5% exact exchange and spin–orbit coupling puts the Te–Te pair of CdTe's Cd vacancy 0.52 eV under the tetrahedral form (Kavanagh et al., arXiv:2103.00984)."]}, "run_times": {"this_property": ["The learned potential PET-OMat, relaxations of a supercell with a vacancy (63 atoms, 4 defect positions): 35 s on 16 vCPUs (Intel Xeon).", "r²SCAN+rVV10 relaxation in a fixed cell, 17 runs (4 k-points): from 24 s (63 atoms, 4 steps) to 56 s (63 atoms, 8 steps) on 16 vCPUs (AMD EPYC), summing to 11 min.", "r²SCAN+rVV10 single point, 41 runs (63 atoms): from 14 s (4 k-points) to 62 s (4 k-points, spin-polarised) on 16 vCPUs, summing to 26 min.", "r²SCAN+rVV10 single point, 2 runs (8 atoms): 11 s (32 k-points) and 21 s (96 k-points) on 4 vCPUs (AMD EPYC).", "Together these used 10 vCPU-hours.", "Its runs, timed or not, include those on the perfect crystal, but not any shared ones behind its element's energy."]}}